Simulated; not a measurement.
{"formula": "SmCu3Fe4O12", "space_group": "Im-3", "property": "dielectric response", "method": {"name": "r²SCAN+U (U = 2.5 eV on Fe) finite displacements for the vibrations and the Born charges, by forces and Berry phases, and HSE06 perturbation theory for the electronic permittivity, at 0 K, in its magnetic order", "program": "our DFT code", "known_error": "In our tests of this method on magnetic insulators in which HSE06 gave a value, most of them with a U, the electronic permittivity was typically 5% from the measured one (12 crystals, whose mean errors reached 10%), and the static one typically 7% (15, many measured at room temperature, whose mean errors reached 21%), but no tested crystal had 4f in the core."}, "notes": ["Perturbation theory here doesn't take r²SCAN with spin, so the electronic permittivity is HSE06's, on the same structure.", "The indices and the reflectance, at normal incidence, hold well below the gap and above the vibrations, and the polarisability is by Clausius and Mossotti's relation.", "Tensors have x along a and y in the plane of a and b, and a Born tensor is that of the atom at its site's listed position, with a row for each direction of the field.", "The listed frequencies are harmonic, at Γ and transverse, with each degenerate set given once. Stability away from Γ wasn't calculated.", "The remaining notes are on the crystal's structure and ground state.", "The measured crystal that matches it was made under high pressure, and may be only metastable at normal pressure.", "Sm is calculated as trivalent, with its 4f electrons held in the core, so their moment and levels are left out. Its PAW file is pslibrary's, regenerated with an added f projector that was set by agreement with VASP.", "r²SCAN binds monovalent Cu in oxides too weakly against divalent Cu and the metal, by about 0.1 eV for each Cu atom in our test against measurement. So it makes Cu₂O unstable against CuO and Cu, though the real one is stable. Sm's empty 4f level may really lie below the conduction band, and narrow the gap.", "In our tests on oxides, the gap in r²SCAN with a U missed measured ones by 0.5 eV on average, and was about as often too wide as too narrow.", "r²SCAN+U can choose the wrong magnetic order, or give one to a crystal that really has none."], "caution": "Some of these results are doubtful; see the notes after them.", "values": {"static_permittivity": 22.6, "electronic_permittivity": 7.69, "ionic_permittivity": 14.9, "refractive_index": 2.77, "principal_refractive_indices": [2.773, 2.773, 2.773], "birefringence": 0.0, "reflectance_below_the_gap": 0.221, "electronic_polarisability_Å3_per_formula_unit": 33.2, "static_permittivity_tensor": [[22.6, 0, 0], [0, 22.6, 0], [0, 0, 22.6]], "electronic_permittivity_tensor": [[7.69, 0, 0], [0, 7.69, 0], [0, 0, 7.69]], "born_charges_e": [{"site": "Sm", "mean": 4.32}, {"site": "Cu", "mean": 2.02, "tensor": [[3.31, 0, 0], [0, 1.24, 0], [0, 0, 1.5]]}, {"site": "Fe", "mean": 4.54, "tensor": [[4.54, -0.8, 0.29], [0.29, 4.54, -0.8], [-0.8, 0.29, 4.54]]}, {"site": "O", "mean": -2.38, "tensor": [[-3.06, 0, 0], [0, -1.73, 0.63], [0, 0.86, -2.33]]}], "infrared_active_frequencies_cm-1": [93, 152, 177, 233, 283, 310, 338, 416, 490, 586, 602], "permittivity_that_each_adds": [3.65, 0.44, 0.05, 1.52, 4.04, 0.02, 0.21, 0.79, 4.01, 0.08, 0.04], "other_optical_frequencies_cm-1": [162, 210, 246, 354, 432, 463, 481, 481, 509, 564, 588, 598], "highest_polar_longitudinal_frequency_cm-1": 652}, "structure": {"cell": {"a": 7.385}, "sites": [["Sm", "2a", 0, 0, 0], ["Cu", "6b", 0, 0.5, 0.5], ["Fe", "8c", 0.25, 0.25, 0.25], ["O", "24g", 0, 0.1656, 0.31]], "relaxed_in": "r²SCAN+U (U = 2.5 eV on Fe)", "starting_structure": "a measured one from the Crystallography Open Database"}, "ground_state": {"method": "r²SCAN+U", "program": "our DFT code", "energy_above_hull_meV_per_atom": 6, "magnetic_order_without_4f_moments": "antiferromagnetic"}, "notes_on_the_results": {"notes": ["Of the 14.9 that the ions add to the mean permittivity, 4.04 comes from the vibration at 283 cm⁻¹ (kinetic energy 48% O and 45% Fe), 4.01 from that at 490 cm⁻¹ (86% O) and 3.65 from that at 93 cm⁻¹ (65% Sm, 16% Fe and 11% Cu). The polar vibrations' mean frequency, weighted by what each adds and taken over inverse squares, is 165 cm⁻¹.", "The lowest optical vibration's kinetic energy is 65% Sm, 16% Fe and 11% Cu, and the highest one's 87% O and 12% Cu.", "Where the gap without exact exchange is narrow or closed, as it is here, HSE06's electronic permittivity can be far off.", "Whether it has a gap depends on its magnetic state, since it is a metal in at least one other that was tried.", "The structure's symmetry forbids piezoelectricity.", "A comparison in PBEsol, with a U of 3.5 eV on Fe, on the crystal relaxed again, gave no result. One of its runs stopped before its end. That relaxation, and any run in PBEsol with phonons or Berry phases, count in this record's times, but not in its values."]}, "run_times": {"this_property": ["Our DFT code, r²SCAN+U finite-difference Γ-point phonons with their ground state (40 atoms, 54 k-points, spin-polarised): 21 min on 16 vCPUs (AMD EPYC).", "Our DFT code, r²SCAN+U single point with Berry-phase polarisation, 9 runs (40 atoms, 5×5×5 k-mesh, spin-polarised): 24 s to 2.5 min each on 16 vCPUs (AMD EPYC), summing to 17 min.", "Our DFT code, HSE06 single point (40 atoms, 3×3×3 k-mesh, spin-polarised): 6.0 min on 16 vCPUs (AMD EPYC).", "Our DFT code, HSE06 DFPT permittivity and Born charges with their ground state (40 atoms, 3×3×3 k-mesh, spin-polarised): 42 min on 32 vCPUs (AMD EPYC).", "Our DFT code, PBEsol+U single point (40 atoms, 3×3×3 k-mesh, spin-polarised): 23 s on 4 vCPUs (AMD EPYC).", "Our DFT code, PBEsol+U single point, 2 runs (40 atoms, spin-polarised): 20 s (128 k-points) and 23 s (5×5×5 k-mesh) on 16 vCPUs (AMD EPYC).", "Our DFT code, PBEsol+U relaxation (40 atoms, 54 k-points, spin-polarised, 6 steps): 32 s on 16 vCPUs (AMD EPYC).", "Our DFT code, PBEsol+U single point with band energies, 2 runs (40 atoms, 5×5×5 k-mesh, spin-polarised): 35 s (bands at 12 k-points) and 38 s (bands at 32 k-points) on 16 vCPUs (AMD EPYC).", "Our DFT code, PBEsol+U DFPT Γ-point phonons, permittivity and Born charges with their ground state, unfinished (40 atoms, 5×5×5 k-mesh, spin-polarised): 75 min on 32 vCPUs (AMD EPYC).", "Together these used 75 vCPU-hours."]}}